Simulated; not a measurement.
{"formula": "Zr3Ru2Rh", "space_group": "P4/mmm", "property": "electric field gradients and quadrupole couplings", "method": {"name": "r²SCAN", "program": "dft", "known_error": "In our tests on 74 crystals, 83 quadrupole couplings of various elements lay typically 10% from the measured ones, and within 25% four times in five, though small ones can be far off."}, "caution": "Some of these results are doubtful; see the notes after them.", "structure": {"cell": {"a": 3.275, "c": 9.741}, "sites": [["Zr", "1a", 0, 0, 0], ["Zr", "2g", 0, 0, 0.3322], ["Ru", "2h", 0.5, 0.5, 0.168], ["Rh", "1d", 0.5, 0.5, 0.5]], "relaxed_in": "r²SCAN", "starting_structure": "a calculated one from the Alexandria database"}, "values": {"sites": null}, "ground_state": {"method": "r²SCAN", "program": "dft", "energy_above_hull_meV_per_atom": 26, "magnetic_order": "none"}, "notes_on_the_results": {"notes": ["The gradients are for atoms at rest. Vzz is the tensor's principal value of largest size, in 10²¹ V/m², and η its asymmetry. C_Q is the size of eQVzz/h, for ¹⁰¹Ru, which has spin 5/2 and Q = +460 mb (Stone, IAEA, INDC(NDS)-0833, 2021). A site's number counts its element's sites in the structure's order. None is given as a value, since a gradient at Ru didn't settle.", "The gradient at Ru didn't settle, since its Vzz of about +0.32 changes by 0.09 on a coarser mesh of k-points.", "Vzz at other sites: Zr1 −0.32, Zr2 +1.31, Rh −1.77.", "At another element's site that isn't called unsure, a coarser mesh of k-points may change the gradient by up to a quarter, or by 0.04 × 10²¹ V/m² where it is small."]}, "run_times": {"this_property": ["r²SCAN single point with electric field gradients (6 atoms, 3,888 k-points): 11 s on 16 vCPUs (AMD EPYC).", "r²SCAN single point with electric field gradients (6 atoms, 1,800 k-points): 18 s on 4 vCPUs (AMD EPYC).", "Together these used 4.1 vCPU-minutes."]}}